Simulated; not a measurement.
{"material": "amorphous Zr₅₀La₃₀Hf₂₀ oxide", "nominal_atomic_percent": {"Hf": 7.02, "La": 10.53, "O": 64.91, "Zr": 17.54}, "how_its_cells_were_made": "The learned potential PET-MAD-S 1.6 cooled 6 melts of about 98 atoms (starting temperature 4000 to 4500 K) at 87 to 98 K/ps, with its pressure corrected to DFT's, to 45% of their starting temperature, and then to 300 K in a few ps. VASP, in r²SCAN+rVV10 without spin, then relaxed each glass's atoms and volume at 0 K. Springs kept the hot anions from pairing. So fast a quench leaves more disorder than a real glass has, and the composition may really crystallise or unmix.", "cell": "Number 6 of 6. One cell's values scatter about the glass's.", "atoms_in_the_cell": {"Hf": 7, "La": 10, "O": 63, "Zr": 17}, "structure": {"method": "A learned potential's quench, last relaxed in r²SCAN+rVV10 by our DFT code.", "cubic_cell_side_angstrom": 11.031, "positions_angstrom": {"Hf": [[10.72, 5.81, 9.66], [1.32, 8.55, 10.77], [2.81, 8.75, 7.42], [10.4, 0.27, 1.5], [9.47, 3.57, 0.54], [9.91, 3.09, 7.11], [10.77, 8.64, 4.23]], "La": [[6.43, 8.8, 8.01], [1.24, 5.89, 1.83], [10.33, 8.43, 7.54], [7.79, 4.24, 4.32], [8.56, 0.2, 4.64], [6.52, 1.14, 1.58], [2.72, 2.67, 1.04], [0.6, 0.55, 9.12], [7.33, 7.75, 3.59], [1.26, 5.6, 5.95]], "O": [[6.48, 2.53, 3.48], [0.22, 4.47, 0.08], [3.17, 1.98, 5.94], [7.12, 0.21, 7.87], [5.0, 6.64, 0.59], [8.38, 2.16, 5.9], [8.99, 9.87, 9.07], [1.31, 3.63, 2.72], [7.78, 2.54, 11.01], [8.68, 5.29, 10.73], [5.86, 0.83, 5.43], [0.96, 6.98, 3.89], [1.81, 10.85, 7.2], [4.32, 9.91, 8.39], [3.92, 3.59, 3.15], [1.61, 9.79, 3.86], [6.19, 5.17, 9.77], [3.37, 6.37, 3.18], [6.8, 10.31, 3.23], [3.51, 7.1, 5.91], [1.19, 8.22, 6.04], [0.34, 1.21, 4.83], [1.9, 8.41, 1.67], [6.39, 6.37, 7.36], [1.32, 0.69, 1.87], [10.64, 3.92, 5.27], [1.26, 8.97, 8.77], [6.81, 5.52, 2.15], [4.18, 0.57, 1.02], [3.54, 9.64, 5.66], [8.13, 7.81, 1.41], [9.78, 4.2, 8.76], [9.54, 4.05, 2.48], [3.82, 7.31, 8.57], [3.71, 0.62, 3.74], [8.44, 10.85, 0.48], [10.92, 10.01, 11.02], [7.34, 3.01, 8.53], [5.81, 5.84, 4.42], [10.4, 1.77, 0.06], [8.48, 4.63, 6.58], [0.94, 2.86, 7.63], [9.3, 7.27, 4.44], [4.83, 1.95, 8.33], [2.64, 1.61, 9.69], [9.42, 1.48, 2.81], [2.76, 10.0, 10.82], [0.54, 6.26, 7.92], [6.09, 0.81, 10.23], [9.03, 6.83, 8.59], [3.8, 4.1, 9.38], [9.66, 1.43, 8.28], [9.91, 9.76, 2.82], [3.21, 4.59, 6.74], [9.86, 9.7, 5.66], [5.16, 3.17, 0.76], [4.21, 9.07, 3.08], [1.8, 6.58, 10.41], [3.15, 4.95, 0.9], [7.13, 8.13, 10.14], [5.63, 3.58, 5.96], [6.44, 8.94, 5.6], [10.49, 7.53, 10.8]], "Zr": [[4.95, 5.66, 6.21], [7.04, 6.42, 0.34], [4.65, 2.39, 4.48], [3.78, 5.99, 10.1], [2.84, 10.3, 1.97], [6.55, 1.92, 7.0], [2.07, 0.32, 5.31], [5.74, 3.17, 9.93], [8.91, 8.92, 10.92], [2.79, 8.03, 4.21], [2.95, 2.89, 7.81], [8.17, 0.82, 9.56], [10.89, 2.8, 3.65], [5.23, 10.16, 4.55], [4.15, 0.24, 9.86], [7.88, 5.22, 8.37], [4.73, 5.25, 2.3]]}}, "density": {"method": "The volume that VASP's r²SCAN+rVV10 gave after the learned potential's quench.", "known_error": "It was 4% from the measured density (root mean square) in 45 oxide glasses and dense films.", "g_per_cm3": 6.43}, "thermal_conductivity": {"method": "Calculated by the harmonic theory of Allen and Feldman, in r²SCAN+rVV10 without spin, by our plane-wave PAW DFT code. That relaxed the cell's atoms again at its volume, to 0.003 eV/Å, and found its force constants by perturbation theory, at 500 eV and Γ. They were interpolated to 4×4×4 wavevectors, with the long-ranged forces of the Born charges. A mode's diffusivity sums its couplings to the others by the heat flux, and we gave that sum's delta function a Gaussian's standard deviation of 1.1 meV, which is four spacings of the lower half of the modes. The modes have Bose–Einstein statistics, and the structure is frozen at every temperature. Anharmonicity, the long free paths of sound waves, any electrons' heat and a film's interfaces are left out.", "known_error": "It usually reads low, and it failed its check on films. For about 55 bulk oxide glasses at room temperature, it gave a median 0.8 of the measured value, and 0.65 to 1.1 for eight in ten. About a quarter of those were measured as diffusivities, which we multiplied by our own heat capacities. For 19 oxide and nitride films the median was 0.8 too, but that range was 0.5 to 1.6, and it predicted the changes between one laboratory's films no better than assuming none. In–Zn and In–Ga–Zn oxides read 0.45 to 0.75, and no oxide of Hf or Zr could be checked. Other temperatures are nearly unchecked, and the cold values can be much lower still, as Si₃N₄'s was at 100 K.", "at_300_k_w_per_m_k": 0.857, "along_x_y_and_z_at_300_k_w_per_m_k": [0.824, 0.854, 0.892], "by_temperature_w_per_m_k": {"100 K": 0.449, "150 K": 0.61, "200 K": 0.723, "250 K": 0.802, "300 K": 0.857, "400 K": 0.923, "500 K": 0.96, "600 K": 0.981}}, "dielectric_response": {"method": "Perturbation theory in r²SCAN+rVV10 by our DFT code, on a shifted 2×2×2 mesh, with the ions' part from the harmonic modes at Γ. One soft mode can dominate that part in a cell.", "known_error": "These weren't themselves checked against measurements. In 356 oxide cells both constants were a median 2% above those of a method in VASP, whose static constant erred by about 25% against measured oxides. That one was 1.6 to 1.8 times too high for five of nine films with much La or Zr, and only 0.4 to 0.6 of the four highest measured constants, those of Nb₂O₅, SrTa₂O₆, LaLuO₃ and a bismuth borate.", "electronic_dielectric_constant": 4.43, "static_dielectric_constant": 25.8, "mean_born_charges_e": {"Hf": 5.03, "La": 4.28, "O": -2.59, "Zr": 4.99}}, "run_times": ["r²SCAN+rVV10 relaxation, perturbation theory with a field and Allen–Feldman sums in our DFT code (97 atoms): 676 s on 16 vCPUs (AMD EPYC)."]}